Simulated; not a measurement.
{"formula": "Sc2Ga", "space_group": "P6_3/mmc", "property": "optical response and colour of a metal", "method": {"name": "r²SCAN", "program": "dft", "known_error": "In our tests on 21 metals, its reflectance near 633 nm missed the measured one by 4 percentage points in the median, but by 19 to 28 in copper, TiN and AuAl₂, and in an earlier test by 38 in VN."}, "notes": ["The spectrum is that of independent particles, without local fields or spin–orbit coupling. The free electrons' damping isn't calculated, but taken as 0.1 eV. The transitions between bands are smeared by 0.1 eV, and their lifetimes, which would smooth peaks and dips, are left out.", "A reflectance is a flat surface's at normal incidence, and the colour is that of its mirror reflection in daylight. They and ε are means over polarisations. The film is free-standing and has that mean ε, and the sunlight is AM1.5G. The sphere is far smaller than the wavelength, and a value for a range is a mean over photon energy. The dip is the lowest clear local minimum from 390 to 750 nm, and its place is only rough.", "These are the figures of the magnetic order that is given, and can change much with that order. The plasma energy and colour can be far off if the moments are false.", "The lowest plasmon is taken as the first energy at which ε₁ rises through zero with an ε₂ under 2, or under 5 if that zero is sharp. The strongest peak of energy loss can lie far higher. Over 8 eV ε₁ often grazes zero, so the plasmon can be many eV wide, and another zero could have counted. Its energy hasn't been tested against measurement."], "caution": "The crystal's structure or ground state is in some doubt; see the notes after the results.", "values": {"unscreened_plasma_energy_of_free_electrons_eV": 2.81, "least_unscreened_plasma_energy_over_polarisations_eV": 2.5, "polarisation_of_plasmon_and_onset": "along c", "lowest_plasmon_eV": 14.1, "interband_onset_eV": null, "reflectance_percent": {"450 nm": 40, "550 nm": 46, "633 nm": 50, "650 nm": 51}, "permittivity_at_633_nm": {"ε1": 0.33, "ε2": 17}, "dip_in_reflectance": {"wavelength_nm": 460, "reflectance_percent": 40}, "interband_ε2": {"0.5 eV": 20, "0.75 eV": 15, "1 eV": 23, "1.25 eV": 32, "1.5 eV": 25, "2 eV": 16, "3 eV": 12, "5 eV": 6.3}, "colour_CIELAB": {"L*": 74, "a*": 2, "b*": 6, "C*": 6}, "sunlight_absorbed_by_an_opaque_piece_percent": 49, "daylight_through_a_10_nm_film_percent": 31, "width_of_hyperbolic_range_eV": 0.0, "absorption_of_a_small_sphere_in_water_um2_per_um3": {"400 to 700 nm": 17, "700 to 1350 nm": 5.0}, "mean_interband_ε2_from_800_to_2500_nm": 23}, "structure": {"cell": {"a": 4.799, "c": 6.116}, "sites": [["Sc", "2a", 0, 0, 0], ["Sc", "2c", "1/3", "2/3", 0.25], ["Ga", "2d", "1/3", "2/3", 0.75]], "relaxed_in": "r²SCAN", "starting_structure": "a calculated one from the Open Quantum Materials Database"}, "ground_state": {"method": "r²SCAN", "program": "dft", "energy_above_hull_meV_per_atom": 0, "magnetic_order": "ferromagnetic", "kind_of_order_is_decided_in_this_method": false}, "notes_on_the_results": {"notes": ["The free electrons' plasma energy is 2.81 eV (2.5 across c and 3.4 along c). The plasmon is given for light polarised along c, where the crystal conducts best. That polarisation's ε₁ first rises through zero at 0.71 eV, but with an ε₂ of 18 that is too damped to count as a plasmon. The lowest zero that is sharp, or has little loss, is the plasmon at 14.10 eV.", "Up to 8 eV, the mean ε₂ of the transitions between bands has local peaks of 33 at 1.2 eV and 9.9 at 6.1 eV. For light polarised along c, the ε₂ of the transitions between bands is already over 1 at 0.3 eV, the lowest energy that is looked at, so no onset is given. A clear window, in which it stays under 1 just above the plasmon, is looked for only where the plasmon lies under 5 eV.", "At 633 nm, by axis, ε is −0.29 + 18i across c and 1.6 + 14i along c. Depending on the polarisation, it reflects 52% across c and 46% along c, a contrast of 6 points.", "The absorption of a small sphere of it in water has no strong, clear peak between 0.5 and 5 eV, but rises to 80 μm² per μm³ by 5 eV. The sphere's plasmon needs ε₁ near −3.5 and a small ε₂.", "From 5.24 eV to 5.78 eV, ε₁ is negative for one polarisation and positive for another, and that is the widest of several such stretches. But to count as hyperbolic it has to be larger in size than ε₂ in both, and no such range is 0.05 eV wide. Within that stretch it comes nearest at 5.44 eV, where ε is −0.50 + 7.2i across c and 0.56 + 6.3i along c.", "The remaining notes are on the crystal's structure and ground state.", "The crystal's relaxation began in space group Pnma with 12 atoms in the primitive cell, and ended within 0.03 Å of the higher symmetry of space group P6_3/mmc.", "The magnetic order is undecided, since the lowest states are too close to rank with confidence. DFT often gives a metal weak moments that the real one lacks, so this one's may not be real."]}, "run_times": {"this_property": ["r²SCAN single point with independent-particle optics (6 atoms, 756 k-points, 378-point k-mesh for the optics, 94 bands, k·p interpolation between the k-points, spin-polarised): 1.9 min on 4 vCPUs (AMD EPYC)."]}}